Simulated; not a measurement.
{"fragment": "Ni(iPr-amd)2", "formula": "NiC16H34N4", "covered_by": "C2H5*, 5 in the cell, or 3.0 a nm²", "abbreviations": {"iPr-amd": "N,N'-diisopropylacetamidinate, C8H17N2"}, "face": "NiAl(110)", "about": "Part of a network of reactions for the thermal atomic layer deposition of NiAl on itself. The slab was cut from the crystal at rev-vdW-DF2's lattice (a = 2.881 Å), and is 6.2 Å thick, with its lowest 50% of atoms held and Al and Ni outermost. In rev-vdW-DF2 it had the lowest surface energy of 8 endings of 5 low-index faces that aren't polar, each in its smallest cell, at chemical potentials midway between those of the film's equilibria with its two neighbouring solids. In rev-vdW-DF2's tests of this slab with Cl, CO and an adatom, a finer k-mesh than the energies' moved an energy of adsorption by up to 0.02 eV (1.2%), a wider cell (where the site was the same) by 0.01 eV (1.1%), and more held layers by 0.04 eV (2.9%), where the percentages are of those energies' mean size.", "method": "Plane-wave PAW DFT in our DFT code. rev-vdW-DF2 made the structures and vibrations, from starts that learned potentials proposed, and r²SCAN+rVV10, optB88-vdW and RPBE are single points on those structures. optB88-vdW is close kin to rev-vdW-DF2, so their agreement shows little. RPBE has no dispersion, so it binds large fragments too weakly, to the slab and to each other. A star marks what is adsorbed. Energies are electronic, with no zero-point energy unless they say so. PET-MAD ran with D3 dispersion. The slab is Al56Ni56, with its lowest 56 atoms held, in a cell of 1.64 nm² by 27.5 Å, with a dipole correction. Its k-mesh is 2×2 shifted for structures and 3×3 for energies, which are extrapolated from a Gaussian smearing of 0.2 eV. Each energy had a search for lower electronic states. rev-vdW-DF2's also tested for a magnet, and the other methods have spin only where it found one. In a bond or a structure the slab's atoms are marked (s) and the layer's (l), and z is from the slab's highest atom under the layer alone. Atoms count as bonded within 1.22 times the sum of their covalent radii plus 0.1 Å, and hollows of different stacking aren't told apart. Wavenumbers are with the slab held still, so by the reduced mass the stretch of a bond to one of its atoms is too low, by up to about half where that atom is much the lighter. The layer is held still too, so the stretch of a heavy atom's bond to one of its light atoms can be several times too low. The layer's copies are spectators, and whatever the equation names is added to them. Every structure has that same count, which stay whole on the slab but are arranged anew, and its energy is taken against the layer alone, as its own search arranged it, which needn't be the lowest way. What is added can squeeze the spectators into the rest of a small cell, which can cost more than on a wide face at this coverage. Only a metal atom that is added, bare or in a complex, may bond to spectators, and not if one of its ligands is their like. Any other bond to one counts as another species, and so as another step. Whether such a layer would form, or last at a process's temperature, isn't tested here.", "the_layer_alone_in_rev-vdW-DF2": {"copies_by_their_bonds": {"C to 1 Al": 3, "C to 1 Al and 1 Ni": 2}}, "known_errors": ["Against 9 binding energies of H, O and small molecules on Ru, Rh and Ir, derived from measurements, the mean absolute error was 0.33 eV (29% of the mean size) in rev-vdW-DF2, 0.49 (43%) in r²SCAN+rVV10, 0.33 (29%) in optB88-vdW and 0.29 (25%) in RPBE. In rev-vdW-DF2, all of them were too strong. RPBE's error is mostly that of NH₃ and two alkanes, which it binds too weakly or not at all. In rev-vdW-DF2, 7 differences between them of over 0.2 eV (0.61 on average) were 25% off, and 100% had the right sign. So rev-vdW-DF2 missed our pass mark (0.2 eV and 25%, with differences under 50% off and 85% right in sign). Trends between faces are barely tested. No measured case had a halogen, a precursor or a large ligand, or was on Mo or a compound.", "In all 26 whole reactions that were checked against tabulated enthalpies (of metal halides, carbonyls and RuO₄), all four methods put the way from the gaseous precursor to the film too far uphill, by a mean 1.6 to 1.9 eV a molecule (47% to 57% of the mean size). Their spread doesn't show this error, and how it's shared among the steps is unknown.", "That check is of clean faces. Among spectators only two values were checked, water's binding among O on Ru and CO's barrier to burning among O on Rh (with 0.44 of a layer, against the measured 0.5), and the mean absolute error was 0.18 eV (20% of the mean size) in rev-vdW-DF2, 0.33 (37%) in r²SCAN+rVV10, 0.18 (21%) in optB88-vdW and 0.27 (30%) in RPBE. These are too few for a pass.", "A lower arrangement may exist. A fragment that is no step's reactant has seldom had such a start.", "Of 161 random states and tops on covered faces, a search twice as long from another seed found one lower by over 0.1 eV for 29 (18%), by 1.12 eV at most, and only a higher one for 25. It found one for 1 of the 2 that had none.", "In 14 random cases with no spin in the narrower cells, VASP's r²SCAN+rVV10 gave the saddles' heights over their two ends within 0.008 eV of this program's on average (1.0% of their mean size), and 0.04 eV at worst."], "search": "The learned potential PET-MAD relaxed 56 starts, and then 32 changes to the lowest. The starts brought the free molecule down onto the layer or into a hole in it, or took its poses from the clean face, so a lower form may lie behind a barrier. One more had DFT's state on the clean face, held while the spectators settled. Another learned potential relaxed the lowest again. DFT relaxed 6 of the proposed structures.", "reaction": "Ni(iPr-amd)2(g) → Ni(iPr-amd)2*", "its_energy_eV": {"covered": {"rev-vdW-DF2": -1.36, "r²SCAN+rVV10": -1.42, "optB88-vdW": -1.87, "RPBE": 2.93, "range": "4.80 eV, 253% of their mean size (0.51 eV without RPBE)", "signs": "differ, but only by RPBE's"}, "clean": {"rev-vdW-DF2": -2.07, "r²SCAN+rVV10": -2.23, "optB88-vdW": -2.36, "RPBE": 1.0}}, "rise_from_the_clean_face_eV": {"rev-vdW-DF2": 0.71, "r²SCAN+rVV10": 0.81, "optB88-vdW": 0.49, "RPBE": 1.93, "range": "1.44 eV, 146% of their mean size (0.32 eV without RPBE)", "signs": "agree"}, "in_rev-vdW-DF2": {"bonded": "Ni to 2 Al and 2 Ni; N to 1 Al (×2)", "bonded_on_the_clean_face": "Ni to 2 Al and 2 Ni; N to 1 Al (×2)", "bonds_to_the_slab_Å": {"Ni1–Ni(s)": [2.66, 2.66], "Ni1–Al(s)": [2.66, 2.77], "N7–Al(s)": [2.02], "N45–Al(s)": [1.98]}, "own_bonds_Å": {"C2–C6": 1.51, "Ni1–N7": 1.95, "C6–N7": 1.43, "N7–C8": 1.51, "C8–C10": 1.52, "C8–C14": 1.54, "C6–N18": 1.29, "N18–C19": 1.47, "C19–C21": 1.52, "C19–C25": 1.53, "C29–C33": 1.5, "Ni1–N34": 2.27, "C33–N34": 1.28, "N34–C35": 1.48, "C35–C37": 1.53, "C35–C41": 1.53, "Ni1–N45": 1.95, "C33–N45": 1.43, "N45–C46": 1.51, "C46–C48": 1.52, "C46–C52": 1.53}, "bader_charge_e": -0.86, "bader_charges_e": {"Ni1": 0.5, "C2": -0.01, "C6": 0.96, "N7": -1.24, "C8": 0.31, "C10": -0.01, "C14": 0.01, "N18": -1.12, "C19": 0.35, "C21": 0.01, "C25": 0.03, "C29": -0.01, "C33": 0.98, "N34": -1.13, "C35": 0.34, "C37": 0.03, "C41": 0.01, "N45": -1.25, "C46": 0.3, "C48": 0.0, "C52": 0.01}, "work_function_eV": {"the_layer_alone": 4.17, "with_it": 3.35}, "to_the_nearest_spectators_Å": ["H20–H(l) 1.87", "H9–H(l) 1.93", "H47–H(l) 2.10"], "structure_Å": "Ni1 0.00 0.00 1.92; C2 3.46 -1.97 3.03; H3 3.55 -2.67 2.18; H4 4.42 -1.45 3.15; H5 3.29 -2.56 3.94; C6 2.33 -1.01 2.77; N7 1.13 -1.56 2.22; C8 0.60 -2.61 3.17; H9 1.31 -3.45 3.15; C10 -0.76 -3.12 2.73; H11 -0.67 -3.84 1.89; H12 -1.25 -3.67 3.55; H13 -1.41 -2.30 2.39; C14 0.55 -2.08 4.61; H15 0.06 -2.83 5.26; H16 -0.01 -1.14 4.67; H17 1.55 -1.89 5.02; N18 2.31 0.26 3.00; C19 3.49 0.92 3.57; H20 4.40 0.51 3.11; C21 3.46 2.42 3.26; H22 4.40 2.89 3.61; H23 2.62 2.92 3.76; H24 3.38 2.58 2.17; C25 3.56 0.68 5.08; H26 2.65 1.06 5.58; H27 3.66 -0.39 5.32; H28 4.42 1.21 5.51; C29 -3.29 1.91 3.16; H30 -3.13 2.56 4.04; H31 -4.17 1.29 3.36; H32 -3.49 2.54 2.28; C33 -2.07 1.09 2.90; N34 -1.77 -0.08 3.33; C35 -2.62 -0.86 4.25; H36 -2.08 -1.81 4.38; C37 -2.70 -0.21 5.63; H38 -3.21 -0.89 6.33; H39 -3.26 0.73 5.61; H40 -1.69 0.00 6.03; C41 -4.01 -1.23 3.71; H42 -3.98 -1.39 2.62; H43 -4.76 -0.46 3.93; H44 -4.35 -2.16 4.18; N45 -1.02 1.65 2.11; C46 -0.20 2.64 2.91; H47 0.77 2.65 2.40; C48 -0.80 4.04 2.90; H49 -0.14 4.73 3.45; H50 -1.79 4.07 3.37; H51 -0.89 4.41 1.86; C52 0.03 2.20 4.36; H53 0.73 2.90 4.83; H54 0.46 1.19 4.42; H55 -0.90 2.23 4.95; Al(s) -1.19 1.76 0.13; Al(s) 1.19 -1.65 0.20; Ni(s) 1.14 0.80 -0.35; Ni(s) -1.13 -0.73 -0.38; H(l) 6.14 0.51 2.43; H(l) 1.22 -4.60 1.60; H(l) 1.59 4.53 1.96"}, "run_times": ["a search for a fragment's layers with the learned potential PET-MAD (238 atoms): 16,288 s on 16 vCPUs (Intel Xeon).", "anneals by molecular dynamics, and relaxations with a learned potential, and not DFT (147 atoms): 121 s on one shared H100.", "relaxations with a learned potential, and not DFT, 2 runs (147 to 202 atoms): 2 to 5 s each on one shared H100.", "rev-vdW-DF2 relaxation of a slab in our DFT code, 11 runs (147 to 202 atoms): 197 to 1,844 s each on 16 vCPUs (AMD EPYC, Intel Xeon).", "rev-vdW-DF2 single point on a slab in our DFT code, with a search for lower electronic states, 3 runs (147 atoms): 61 to 533 s each on 16 vCPUs (AMD EPYC, Intel Xeon).", "a search for a fragment's poses with the learned potential PET-MAD (167 atoms): 935 s on 16 vCPUs (AMD EPYC).", "a search for a fragment's poses among spectators with the learned potential PET-MAD (202 atoms): 1,341 s on 16 vCPUs (AMD EPYC).", "a search for spectators' places around a held fragment with the learned potential PET-MAD (202 atoms): 298 s on 16 vCPUs (AMD EPYC).", "r²SCAN+rVV10 single point on a slab in our DFT code, with a search for lower electronic states (147 atoms): 287 s on 16 vCPUs (AMD EPYC).", "optB88-vdW single point on a slab in our DFT code, with a search for lower electronic states (147 atoms): 234 s on 16 vCPUs (Intel Xeon).", "RPBE single point on a slab in our DFT code, with a search for lower electronic states (147 atoms): 76 s on 16 vCPUs (AMD EPYC).", "rev-vdW-DF2 single point on a slab in our DFT code, with a search for lower electronic states, 2 runs (202 atoms): 298 to 1,872 s each on 32 vCPUs (AMD EPYC, Intel Xeon).", "rev-vdW-DF2 force constants of an adsorbate by finite differences in our DFT code, 10 runs (202 atoms): 1,047 to 4,292 s each on 16 vCPUs (AMD EPYC, Intel Xeon).", "r²SCAN+rVV10 single point on a slab in our DFT code, with a search for lower electronic states (202 atoms): 327 s on 32 vCPUs (Intel Xeon).", "optB88-vdW single point on a slab in our DFT code, with a search for lower electronic states (202 atoms): 357 s on 32 vCPUs (Intel Xeon).", "RPBE single point on a slab in our DFT code, with a search for lower electronic states (202 atoms): 92 s on 32 vCPUs (Intel Xeon)."]}